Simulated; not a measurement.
{"formula": "TiRh6Ir", "space_group": "Fm-3m", "property": "relaxed structure and formation energy", "method": {"name": "r²SCAN", "program": "dft", "known_error": "On alloys and other crystals with few anions or none in our tests, it missed measured formation enthalpies by 0.05 eV per atom and volumes by 1.5% on average. Its competing phases and elements may have used any of our builds. Put on one zero, their energies agreed within 0.13 meV per atom in nine of ten, but about one magnetic run in fifty ended in another state."}, "notes": ["A learned potential took the relaxation's first steps, and DFT finished it. No distortion of lower symmetry was looked for, except any that an order of spins or orbitals brings, so the crystal may be unstable against one.", "The values with spin–orbit coupling rest on a further run, with no atom moved. All the others leave it out.", "The hull is built from a list of measured and predicted phases of these elements, in the same method. Most of those were relaxed by a learned potential and then loosely by DFT, which in a few left the potential's cell as it was.", "In our tests the cohesive energies of 22 transition metals missed by 0.4 eV per atom on average, and a compound carries its elements' errors in proportion.", "The states at the Fermi level are averaged over about 0.1 eV.", "The formation energy is relative to ω-Ti (lower in r²SCAN than its usual form), fcc Rh and fcc Ir.", "Our list of phases has no other structure of this formula, so none was compared."], "values": {"formation_energy_eV_per_atom": -0.372, "energy_above_hull_meV_per_atom": 0, "cohesive_energy_eV_per_atom": 5.93, "band_gap_eV": 0.0, "states_at_fermi_level_per_eV_per_atom": 0.73, "unenhanced_sommerfeld_coefficient_mJ_per_K2_per_mol_of_atoms": 1.72, "density_g_per_cm3": 12.84, "volume_Å3_per_atom": 13.87, "magnetic_order": "none", "formation_energy_with_spin_orbit_eV_per_atom": -0.377, "band_gap_with_spin_orbit_eV": 0.0, "states_at_fermi_level_with_spin_orbit_per_eV_per_atom": 0.75, "dimensions_of_bonding": 3, "is_polar": false, "nearest_neighbours_Å": {"Rh–Ir": 2.7, "Ti–Rh": 2.7}, "neighbours": {"Ti": "12 Rh at 2.70 Å [cuboctahedron]", "Rh": "2 Ti at 2.70 Å, 8 Rh at 2.70 Å and 2 Ir at 2.70 Å [cuboctahedron]", "Ir": "12 Rh at 2.70 Å [cuboctahedron]"}, "shortest_distances_of_other_pairs_Å": {"Ti–Ir": 3.81}, "lowest_mixture_of_other_formulas": [{"formula": "TiRh7", "space_group": "Fm-3m", "share_of_atoms": 0.667, "formation_energy_eV_per_atom": -0.354, "structure_is_from": "Alexandria"}, {"formula": "TiIr3", "space_group": "Pm-3m", "share_of_atoms": 0.167, "formation_energy_eV_per_atom": -0.782, "structure_is_from": "the Materials Project"}, {"formula": "Rh", "share_of_atoms": 0.167}], "energy_above_that_mixture_meV_per_atom": -5}, "structure": {"cell": {"a": 7.627}, "sites": [["Ti", "4a", 0, 0, 0], ["Rh", "24d", 0, 0.25, 0.25], ["Ir", "4b", 0.5, 0.5, 0.5]], "relaxed_in": "r²SCAN", "before_relaxation": {"source": "a calculated one from the Open Quantum Materials Database", "space_group": "Fm-3m", "cell": {"a": 7.671}, "sites": [["Ti", "4a", 0, 0, 0], ["Rh", "24d", 0, 0.25, 0.25], ["Ir", "4b", 0.5, 0.5, 0.5]]}}, "notes_on_the_results": {"notes": ["The relaxed crystal is itself among the listed phases, one from OQMD.", "No lower state came from starting with parallel or opposed spins."]}, "run_times": {"relaxation_and_ground_state": ["The learned potential PET-MAD, first guess at the structure, which DFT may not use (8 atoms): 10 s on 4 vCPUs (AMD EPYC).", "r²SCAN single point, 15 runs: from 5 s (8 atoms, 9×9×9 k-mesh) to 31 s (16 atoms, 216 k-points, spin-polarised, light settings) on 4 vCPUs (AMD EPYC), summing to 2.4 min.", "r²SCAN single point (16 atoms, 256 k-points, spin-polarised, light settings): 14 s on 16 vCPUs (AMD EPYC).", "r²SCAN relaxation (8 atoms, 7×7×7 k-mesh, 4 steps): 8 s on 4 vCPUs (AMD EPYC).", "r²SCAN single point with band energies (8 atoms, 432 k-points, bands at 72 k-points): 11 s on 4 vCPUs (AMD EPYC).", "r²SCAN single point with density of states (8 atoms, 6×6×6 k-mesh, 12×12×12 k-mesh for the density of states): 12 s on 4 vCPUs (AMD EPYC).", "r²SCAN+SOC single point with density of states (8 atoms, 6×6×6 k-mesh, 12×12×12 k-mesh for the density of states): 11 s on 16 vCPUs (AMD EPYC).", "Together these used 19 vCPU-minutes."]}}